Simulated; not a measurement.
{"formula": "La2Pt3Cu", "space_group": "Fmmm", "property": "relaxed structure and formation energy", "method": {"name": "r²SCAN", "program": "our DFT code", "known_error": "On alloys and other crystals with few anions or none in our tests, it missed measured formation enthalpies by 0.05 eV per atom and volumes by 1.5% on average. Its competing phases and elements may have used any of our builds. Put on one zero, their energies agreed within 0.13 meV per atom in nine of ten, but about one magnetic run in fifty ended in another state."}, "notes": ["A learned potential took the relaxation's first steps, and DFT finished it. No distortion of lower symmetry was looked for, except any that an order of spins or orbitals brings, so the crystal may be unstable against one.", "The values with spin–orbit coupling rest on a further run, with no atom moved. All the others leave it out. In our tests on six compounds, our DFT code and VASP differed by 0.01 eV per atom on average in the coupling's effect on the formation energy.", "The hull is built from a list of measured and predicted phases of these elements, in the same method. Most of those were relaxed by a learned potential and then loosely by DFT, which in a few left the potential's cell as it was.", "In our tests the cohesive energies of 22 transition metals missed by 0.4 eV per atom on average, and a compound carries its elements' errors in proportion.", "The states at the Fermi level are averaged over about 0.1 eV.", "A label such as La1 counts that element's sites, in the structure's order.", "The formation energy is relative to double hcp La, fcc Pt and fcc Cu.", "Our list of phases has no other structure of this formula, so none was compared."], "structure": {"cell": {"a": 7.821, "b": 8.755, "c": 15.567}, "sites": [["La", "8f", 0.25, 0.25, 0.25], ["La", "8g", 0.249, 0, 0], ["Pt", "8i", 0, 0, 0.1743], ["Pt", "16m", 0, 0.2428, 0.415], ["Cu", "8i", 0, 0, 0.3335]], "relaxed_in": "r²SCAN", "before_relaxation": {"source": "a calculated one from the Alexandria database", "space_group": "Fmmm", "cell": {"a": 7.738, "b": 9.02, "c": 15.443}, "sites": [["La", "8f", 0.25, 0.25, 0.25], ["La", "8g", 0.2487, 0, 0], ["Pt", "8i", 0, 0, 0.1696], ["Pt", "16m", 0, 0.2395, 0.4133], ["Cu", "8i", 0, 0, 0.332]]}}, "values": {"formation_energy_eV_per_atom": -0.966, "energy_above_hull_meV_per_atom": 60, "cohesive_energy_eV_per_atom": 5.77, "band_gap_eV": 0.0, "states_at_fermi_level_per_eV_per_atom": 0.61, "unenhanced_sommerfeld_coefficient_mJ_per_K2_per_mol_of_atoms": 1.45, "density_g_per_cm3": 11.55, "volume_Å3_per_atom": 22.21, "magnetic_order": "none", "formation_energy_with_spin_orbit_eV_per_atom": -0.935, "band_gap_with_spin_orbit_eV": 0.0, "states_at_fermi_level_with_spin_orbit_per_eV_per_atom": 0.61, "dimensions_of_bonding": 3, "is_polar": false, "nearest_neighbours_Å": {"Pt–Cu": 2.48, "La–Pt": 3.16}, "neighbours": {"La1": "8 Pt (4 at 3.16 and 4 at 3.23 Å), 4 Cu at 3.21 Å and 2 La at 3.91 Å", "La2": "10 Pt (4 at 3.18, 4 at 3.26 and 2 at 3.34 Å), 2 Cu at 3.25 Å and 2 La at 3.90 and 3.93 Å", "Pt1": "1 Cu at 2.48 Å, 2 Pt at 2.65 Å and 6 La (4 at 3.16 and 2 at 3.34 Å)", "Pt2": "1 Cu at 2.48 Å, 2 Pt at 2.65 Å and 6 La (2 at 3.18, 2 at 3.23 and 2 at 3.26 Å)", "Cu": "3 Pt at 2.48 Å and 6 La (4 at 3.21 and 2 at 3.25 Å)"}, "lowest_mixture_of_other_formulas": [{"formula": "La3Pt4", "space_group": "R-3", "share_of_atoms": 0.603, "formation_energy_eV_per_atom": -1.23, "structure_is_from": "the Materials Project"}, {"formula": "LaPt2Cu3", "space_group": "Cmmm", "share_of_atoms": 0.333, "formation_energy_eV_per_atom": -0.632, "structure_is_by_analogy": true}, {"formula": "La7Pt16", "space_group": "I-42m", "share_of_atoms": 0.064, "formation_energy_eV_per_atom": -1.148, "structure_is_by_analogy": true}], "energy_above_that_mixture_meV_per_atom": 60}, "notes_on_the_results": {"notes": ["No lower state came from starting with parallel or opposed spins."]}, "run_times": {"relaxation_and_ground_state": ["The learned potential PET-MAD, first guess at the structure, which DFT may not use (12 atoms): 16 s on 4 vCPUs (AMD EPYC).", "Our DFT code, r²SCAN single point, 8 runs (12 atoms): from 18 s (128 k-points, light settings) to 47 s (128 k-points, spin-polarised, light settings) on 4 vCPUs (Intel Xeon), summing to 4.7 min.", "Our DFT code, r²SCAN single point, 3 runs: from 7 s (12 atoms, 400 k-points) to 20 s (24 atoms, 64 k-points, spin-polarised, light settings) on 16 vCPUs (AMD EPYC), summing to 38 s.", "Our DFT code, r²SCAN relaxation (12 atoms, 189 k-points, 6 steps): 19 s on 16 vCPUs (Intel Xeon).", "Our DFT code, r²SCAN single point with band energies (12 atoms, 189 k-points, bands at 137 k-points): 33 s on 16 vCPUs (Intel Xeon).", "Our DFT code, r²SCAN single point with density of states (12 atoms, 75 k-points, 600-point k-mesh for the density of states): 18 s on 16 vCPUs (Intel Xeon).", "Our DFT code, r²SCAN+SOC single point with density of states (12 atoms, 75 k-points, 600-point k-mesh for the density of states): 44 s on 16 vCPUs (AMD EPYC).", "Together these used 60 vCPU-minutes."]}}